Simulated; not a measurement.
{"formula": "LiEuBO3", "space_group": "C2/m", "property": "magnetic ground state among collinear orders", "method": {"name": "r²SCAN", "program": "dft", "known_error": "On compounds whose moments are Eu's in our tests, it told rightly whether a magnet has a net moment or is an antiferromagnet in 40 of 65, gave a net moment to 25 of the 51 antiferromagnets, and gave moments to all 6 that have no magnetic order. Its competing phases and elements may have used any of our builds. Put on one zero, their energies agreed within 0.13 meV per atom in nine of ten, but about one magnetic run in fifty ended in another state."}, "notes": ["The moments are spins alone, and a site's is that within a sphere whose radius is about 0.4 of its atom's shortest bond.", "The polarisation is averaged over about 0.1 eV.", "r²SCAN can make the volume of a compound of divalent Eu 5% too small.", "r²SCAN can choose the wrong magnetic order in a metal."], "caution": "Some of these results are doubtful; see the notes after them.", "structure": {"cell": {"a": 8.89, "b": 5.21, "c": 5.719, "beta": 99.64}, "sites": [["Li", "2a", 0, 0, 0], ["Li", "2c", 0, 0, 0.5], ["Eu", "4i", 0.3344, 0, 0.2613], ["B", "4i", 0.332, 0, 0.7492], ["O", "4i", 0.1956, 0, 0.8356], ["O", "8j", 0.0997, 0.2722, 0.2995]], "relaxed_in": "r²SCAN", "starting_structure": "a calculated one, made by putting other elements into a structure from the Materials Project or the Crystallography Open Database and relaxing it with the learned potential PET-OMat"}, "values": {"magnetic_order": "ferromagnetic", "kind_of_order_is_decided_in_this_method": false, "net_moment_μB_per_formula_unit": 7.0, "magnetisation_T": 1.25, "site_moments_μB": {"Eu": 6.75}, "spin_polarisation_at_fermi_level_percent": 100, "whole_band_gap_of_the_insulating_spin_eV": 4.97, "list_of_orders": [{"order": "parallel spins", "energy_meV_per_magnetic_atom": 0}, {"order": "spins opposed in half of the Eu–Eu pairs at 4.06 Å, half at 4.23 Å, none at 4.53 Å, half at 5.15 Å and all at 5.21 Å", "energy_meV_per_magnetic_atom": 1.9}, {"order": "spins opposed in all of the Eu–Eu pairs at 4.06 Å, none at 4.23 Å, all at 4.53 Å, none at 5.15 Å and none at 5.21 Å", "energy_meV_per_magnetic_atom": 2.6}, {"order": "spins opposed in all of the Eu–Eu pairs at 4.06 Å, all at 4.23 Å, none at 4.53 Å, all at 5.15 Å and none at 5.21 Å", "energy_meV_per_magnetic_atom": 2.7}]}, "ground_state": {"method": "r²SCAN", "program": "dft", "energy_above_hull_meV_per_atom": 39}, "notes_on_the_results": {"notes": ["By their coarse meshes of k-points, the list's energies can be several meV off.", "The crystal lies 39 meV per atom above another structure of this formula, one built by analogy with a form of LiSrBO₃, in space group P2_1/c.", "Going by its formulas, the lowest mixture of competing phases holds more trivalent Eu than the crystal does. r²SCAN binds that ion too weakly, and so puts the crystal too low against that mixture.", "The magnetic order is undecided, since the lowest states are too close to rank with confidence. One of them has opposed spins and no net moment, and the values are for another. The pairs that O bridges at over 140° are Eu–O–Eu at 5.15 Å (168°) and 5.21 Å (155°).", "This is the lowest state found from 12 collinear starts. The list's distances and energies, per Eu, are from rougher runs with fewer k-points, on the structure relaxed from parallel spins. With the full k-points, and relaxed only where that promised a gain, the best other state lies 1.8 meV per Eu higher. The gap depends on the order: in r²SCAN and on the same k-points, another state, with opposed spins and no net moment, has a gap of 0.25 eV. The list leaves out further states, from +3.9 up.", "It is a half-metal, with its gap in the minority spin. r²SCAN puts europium's filled 4f states too high, which often closes a gap, and then makes its magnetic order and spin polarisation unreliable. In that functional the crystal's electrons nearly fill whole bands, so the real one may well be a semiconductor."]}}